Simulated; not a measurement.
{"formula": "RbAl3P6O20", "space_group": "C222_1", "property": "relaxed structure and formation energy", "method": {"name": "r²SCAN", "program": "dft", "known_error": "On oxides and halides in our tests, it missed measured formation enthalpies by 0.07 eV per atom and volumes by 1% on average. Its competing phases and elements may have used any of our builds. Put on one zero, their energies agreed within 0.13 meV per atom in nine of ten, but about one magnetic run in fifty ended in another state."}, "notes": ["A learned potential took the relaxation's first steps, and DFT finished it. No distortion of lower symmetry was looked for, except any that an order of spins or orbitals brings, so the crystal may be unstable against one.", "The hull is built from a list of measured and predicted phases of these elements, in the same method. Most of those were relaxed by a learned potential and then loosely by DFT, which in a few left the potential's cell as it was.", "A label such as Al1 counts that element's sites, in the structure's order.", "The formation energy is relative to bcc Rb, fcc Al, black P (measured enthalpies usually start from red P or else from white P, which lies higher) and O₂ molecules.", "Our list of phases has no other structure of this formula, so none was compared.", "The gap in r²SCAN is typically 20 to 30% too narrow, by our tests."], "structure": {"cell": {"a": 9.909, "b": 12.928, "c": 11.96}, "sites": [["Rb", "4a", 0.0231, 0, 0], ["Al", "4a", 0.6324, 0, 0], ["Al", "4b", 0, 0.2069, 0.25], ["Al", "4b", 0, 0.748, 0.25], ["P", "8c", 0.0531, 0.2939, 0.4889], ["P", "8c", 0.2299, 0.3642, 0.3176], ["P", "8c", 0.2361, 0.4318, 0.7767], ["O", "8c", 0.0113, 0.2108, 0.4076], ["O", "8c", 0.0348, 0.3903, 0.0164], ["O", "8c", 0.0737, 0.2525, 0.6042], ["O", "8c", 0.1216, 0.1452, 0.7975], ["O", "8c", 0.1271, 0.3529, 0.7861], ["O", "8c", 0.128, 0.1028, 0.238], ["O", "8c", 0.1363, 0.3079, 0.242], ["O", "8c", 0.1901, 0.484, 0.3162], ["O", "8c", 0.2004, 0.3351, 0.445], ["O", "8c", 0.2459, 0.4917, 0.8877]], "relaxed_in": "r²SCAN", "before_relaxation": {"source": "a measured one from the Crystallography Open Database", "space_group": "C222_1", "cell": {"a": 9.876, "b": 12.885, "c": 11.919}, "sites": [["Rb", "4a", 0.0233, 0, 0], ["Al", "4a", 0.6319, 0, 0], ["Al", "4b", 0, 0.2075, 0.25], ["Al", "4b", 0, 0.7476, 0.25], ["P", "8c", 0.0532, 0.2941, 0.4891], ["P", "8c", 0.2299, 0.3646, 0.3179], ["P", "8c", 0.236, 0.4319, 0.7769], ["O", "8c", 0.0109, 0.2113, 0.4074], ["O", "8c", 0.0344, 0.3909, 0.0163], ["O", "8c", 0.0733, 0.2522, 0.6043], ["O", "8c", 0.1212, 0.1453, 0.7972], ["O", "8c", 0.127, 0.3532, 0.7858], ["O", "8c", 0.1278, 0.1034, 0.2386], ["O", "8c", 0.1359, 0.3092, 0.2423], ["O", "8c", 0.1912, 0.4848, 0.3169], ["O", "8c", 0.201, 0.3355, 0.4452], ["O", "8c", 0.2451, 0.4923, 0.8878]]}}, "values": {"formation_energy_eV_per_atom": -2.68, "energy_above_hull_meV_per_atom": 0, "cohesive_energy_eV_per_atom": 5.64, "band_gap_eV": 6.38, "gap_is_direct": false, "least_direct_gap_eV": 6.39, "density_g_per_cm3": 2.91, "volume_Å3_per_atom": 12.77, "magnetic_order": "none", "dimensions_of_bonding": 3, "is_polar": false, "nearest_neighbours_Å": {"P–O": 1.49, "Al–O": 1.73, "Rb–O": 2.96}, "neighbours": {"Rb": "16 O at 2.96 to 3.72 Å [2 more O at 4.27 Å]", "Al1": "4 O (2 at 1.73 and 2 at 1.75 Å) [AlO₄ tetrahedron, angles 100 to 113°]", "Al2 and Al3": "6 O at 1.86 to 1.92 Å [AlO₆ octahedron, angles 87 to 93°]", "P1, P2 and P3": "4 O at 1.49 to 1.64 Å", "O1, O4, O6 and O10": "1 P at 1.49 to 1.54 Å, 1 Al at 1.75 to 1.92 Å (P–O–Al 131 to 144°) and 1 Rb at 2.96 to 3.31 Å", "O2, O3, O5 and O7": "1 P at 1.49 to 1.52 Å and 1 Al at 1.73 to 1.89 Å (P–O–Al 139 to 171°)", "O8 and O9": "2 P at 1.60 to 1.64 Å (123 to 126° apart) and 1 Rb at 3.53 to 3.60 Å"}, "shortest_distances_of_other_pairs_Å": {"Rb–P": 3.72, "Rb–Al": 3.87}, "lowest_mixture_of_other_formulas": [{"formula": "AlP3O9", "space_group": "P2_1/c", "share_of_atoms": 0.433, "formation_energy_eV_per_atom": -2.554, "structure_is_from": "the Materials Project"}, {"formula": "RbAlP2O7", "space_group": "P-1", "share_of_atoms": 0.367, "formation_energy_eV_per_atom": -2.712, "structure_is_by_analogy": true}, {"formula": "AlPO4", "space_group": "P3_221", "share_of_atoms": 0.2, "formation_energy_eV_per_atom": -2.86, "structure_is_from": "the Materials Project"}], "energy_above_that_mixture_meV_per_atom": -7}, "measured": ["Measured at an unlisted temperature: a = 9.876 Å, b = 12.885 Å and c = 11.919 Å (Lesage et al., Journal of Solid State Chemistry 178, 1212, 2005; COD 1534520). The relaxed volume is 1.0% larger. In the measured cell, the relaxed fractional coordinates put every atom within 0.02 Å of its measured place.", "Measured: volume 12.64 Å³/atom (diffraction)."], "notes_on_the_results": {"notes": ["Through its 4 O, Al1 shares corners with 4 P. Through their 6 O, Al2 and Al3 each share corners with 6 P. Through their 4 O, P1 and P3 each share corners with 3 Al and 1 P (P–O–P 123 to 126°). Through its 4 O, P2 shares corners with 2 Al and 2 P (P–O–P 123 to 126°). That count leaves out Rb.", "The relaxed crystal is itself among the listed phases, one from the Materials Project, and the Materials Project or the COD lists a sample in its space group.", "No moments survive from a start with parallel spins.", "The band gap is indirect, from the zone-boundary point k = (0, 1, 0) to Γ. The least direct gap lies at Γ. Here k is in the reciprocal axes of the conventional cell."]}, "run_times": {"relaxation_and_ground_state": ["The learned potential PET-MAD, first guess at the structure, which DFT may not use (60 atoms): 30 s on 4 vCPUs (AMD EPYC).", "r²SCAN single point, 2 runs (60 atoms): 13 s (16 k-points, spin-polarised) and 26 s (60 k-points) on 16 vCPUs (AMD EPYC).", "r²SCAN relaxation (60 atoms, 16 k-points, 6 steps): 27 s on 16 vCPUs (AMD EPYC).", "r²SCAN single point with band energies, 2 runs (60 atoms, 16 k-points): 24 s (bands at 14 k-points) and 41 s (bands at 41 k-points) on 16 vCPUs (AMD EPYC).", "Together these used 37 vCPU-minutes."]}}